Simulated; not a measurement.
{"material": "YGe on InAs(001)", "family": "metallic compounds on III–V and II–VI semiconductors", "design": {"semiconductor": "InAs", "face": "(001)", "contact": "YGe"}, "name": "YGe on InAs(001)", "semiconductor": "InAs", "semiconductor_face": "(001)", "contact": "YGe", "contact_structure": "CrB type", "contact_space_group": "Cmcm", "spin": "none, so any magnetic order is left out", "terminating_element": null, "segregated_element": null, "method": "Periodic cells of alternating semiconductor and contact, each with two interfaces and its own orientation of the contact, which takes the strain. The learned potential PET-MAD chose each cell's endings and arrangement. Our DFT code then relaxed all but the semiconductor's middle in r²SCAN (PAW, 480 eV). A barrier joins r²SCAN's Fermi level to the bulk's HSE06 band edges through the electrostatic potential in that middle, with spin–orbit coupling in the valence edge. It and the interface energy are means of the cell's two interfaces. The interface energy is against the bulk semiconductor and the strained contact, whose strain energy is the learned potential's, at the chemical potentials given, which are in the middle of any range that is left free, and against the pure element for any added atoms. That with no reservoir has each cell at the potentials that favour it least, of those that the two crystals allow. A relaxation has settled once its forces are under 0.12 eV/Å and the next step promises under 0.03 eV, or once they are under 0.35 eV/Å and two steps have gained under 0.03 eV.", "check_against_measurements": {"summary": "This method failed its comparison with measurements on such contacts. Against 47 published barriers of cleanly laid contacts on III–V crystals, nearly all pure metals and two on an antimony-covered face, it was 0.30 eV off (root mean square), and 0.19 eV too low on average. The difference between two contacts on one crystal was 0.22 eV off, which is worse than the 0.17 eV of predicting none, though the difference between two semiconductors under one metal did beat that. These compounds, the ordered alloys and interface energies are unchecked. So these values are this method's, and aren't known to be a real contact's.", "properties": {}}, "notes": ["arsenic's chemical potential is against its layers as r²SCAN relaxed them, which lie much further apart than in grey arsenic", "every interface is clean and at 0 K; the search lets the outer 3 to 4 Å of each crystal mix, which for a reactive metal can take up most or all of the contact, as that may be only 11 Å thick", "the search is short and can miss the lowest arrangement, and the barriers have no image lowering or band bending", "the k-mesh is shifted to leave out the zone's centre, so states at a band's very edge aren't sampled; a negative barrier means that the Fermi level lies in the band, and its size is rough", "VASP supplied the band edges' small steps from the k-mesh to the true extrema, and the spin–orbit shift"], "caution": "Some of these results are doubtful; see the notes after them.", "electron_barrier_eV": -0.62, "hole_barrier_eV": 0.87, "hse06_band_gap_eV": 0.25, "interface_energy_J_per_m2": -0.18, "interface_energy_with_no_reservoir_J_per_m2": 0.79, "values_are": "means over the cells", "cells_without_a_result": 0, "barrier_standard_error_eV": 0.16, "barrier_standard_error_is": "from the difference between a cell's two interfaces", "chemical_potentials_against_the_elements_eV": {"In": -0.39, "As": -0.39, "Y": -1.0, "Ge": -1.0}, "cells": [{"contact_face": "(110)", "contact_strains_percent": [0.3, -2.3], "area_angstrom2": 111.9, "formula": "As56Ge30In48Y41", "electron_barrier_eV": -0.57, "hole_barrier_eV": 0.82, "interface_energy_J_per_m2": -0.18, "k_mesh": [4, 2, 1], "largest_force_eV_per_angstrom": 0.062, "relaxation_settled": true, "thickest_mixed_layer_angstrom": 2.1, "contact_atoms": 71, "contact_atoms_over_3.6_angstrom_from_the_semiconductors": 50, "structure_from_the_learned_potential": {"lattice_angstrom": [[4.319, 8.638, 0.0], [-8.638, 8.638, 0.0], [2.787, -2.466, 40.795]], "species": ["Ge", "Ge", "Ge", "Ge", "Ge", "Ge", "Ge", "Ge", "Ge", "Ge", "Y", "Y", "Y", "Y", "Y", "Y", "Y", "Y", "Y", "Y", "As", "As", "As", "As", "As", "As", "In", "In", "As", "Y", "In", "In", "In", "In", "As", "As", "As", "As", "As", "As", "In", "In", "In", "In", "In", "In", "As", "As", "As", "As", "As", "As", "In", "In", "In", "In", "In", "In", "As", "As", "As", "As", "As", "As", "In", "In", "In", "In", "In", "In", "As", "As", "As", "As", "As", "As", "In", "In", "In", "In", "In", "In", "As", "As", "As", "As", "As", "As", "In", "In", "In", "In", "In", "In", "As", "As", "As", "As", "As", "As", "In", "In", "In", "In", "In", "In", "As", "As", "As", "As", "As", "As", "In", "In", "In", "In", "In", "In", "Y", "As", "As", "As", "As", "As", "As", "As", "Y", "Y", "Y", "Y", "Y", "Y", "Y", "Y", "Y", "Ge", "Ge", "Ge", "Ge", "Ge", "Ge", "Ge", "Ge", "Ge", "Ge", "Y", "Y", "Y", "Y", "Y", "Y", "Y", "Y", "Y", "Y", "Ge", "Ge", "Ge", "Ge", "Ge", "Ge", "Ge", "Ge", "Ge", "Ge", "Y", "Y", "Y", "Y", "Y", "Y", "Y", "Y", "Y", "Y"], "cartesian_positions_angstrom": [[1.865, 6.086, -17.518], [-7.63, 7.808, -17.504], [-4.185, 9.542, -17.501], [-1.617, 4.353, -17.512], [-0.709, 11.273, -17.495], [-4.049, 4.963, -16.713], [-3.159, 11.858, -16.712], [-0.563, 6.701, -16.722], [-6.675, 10.077, -16.678], [2.891, 8.438, -16.654], [-4.413, 14.345, -15.801], [0.687, 3.939, -15.814], [-5.309, 7.435, -15.728], [-1.8, 9.19, -15.728], [1.617, 10.914, -15.701], [-4.835, 10.808, -14.515], [-2.195, 5.71, -14.491], [-1.327, 12.598, -14.411], [1.248, 7.451, -14.443], [-8.37, 9.043, -14.193], [-6.179, 13.379, -13.928], [-3.575, 8.289, -13.782], [-2.737, 15.082, -13.686], [-0.843, 3.022, -13.635], [-0.095, 10.022, -13.547], [-3.878, 5.039, -12.415], [0.814, 5.607, -11.869], [-2.623, 10.42, -12.134], [2.879, 7.565, -12.029], [-4.433, 13.591, -11.797], [-6.379, 10.514, -11.811], [1.675, 11.231, -11.694], [-5.808, 6.425, -11.261], [-1.924, 6.346, -11.06], [2.26, 9.017, -10.196], [-6.609, 12.648, -10.04], [-2.254, 12.756, -10.045], [-2.148, 8.739, -10.069], [-6.341, 8.612, -9.946], [-2.147, 4.22, -9.584], [0.076, 8.662, -8.576], [-8.605, 8.648, -8.518], [-4.225, 8.666, -8.383], [-4.324, 12.972, -8.371], [-0.139, 12.945, -8.314], [0.059, 4.236, -8.196], [0.028, 2.041, -6.826], [0.032, 6.537, -6.933], [-0.01, 10.733, -6.896], [-4.331, 6.503, -6.873], [-4.326, 10.816, -6.877], [-4.35, 15.155, -6.926], [-6.478, 6.478, -5.344], [-6.478, 10.797, -5.344], [2.16, 6.478, -5.344], [-2.16, 2.16, -5.344], [-2.16, 6.478, -5.344], [-2.16, 10.797, -5.344], [-6.478, 8.638, -3.818], [-6.478, 12.957, -3.818], [2.16, 8.638, -3.818], [-2.16, 4.319, -3.818], [-2.16, 8.638, -3.818], [-2.16, 12.957, -3.818], [0.0, 12.957, -2.29], [-4.319, 8.638, -2.29], [-4.319, 12.957, -2.29], [-4.319, 17.276, -2.29], [0.0, 4.319, -2.29], [0.0, 8.638, -2.29], [-4.319, 6.478, -0.764], [-4.319, 10.797, -0.764], [-4.319, 15.116, -0.764], [0.0, 2.16, -0.764], [0.0, 6.478, -0.764], [0.0, 10.797, -0.764], [-2.16, 2.16, 0.764], [-2.16, 6.478, 0.764], [-2.16, 10.797, 0.764], [-2.16, 15.116, 0.764], [-6.478, 10.797, 0.764], [2.16, 6.478, 0.764], [-2.16, 4.319, 2.29], [-2.16, 8.638, 2.29], [-2.16, 12.957, 2.29], [-6.478, 8.638, 2.29], [-6.478, 12.957, 2.29], [2.16, 8.638, 2.29], [-4.319, 17.276, 3.818], [0.0, 4.319, 3.818], [0.0, 8.638, 3.818], [0.0, 12.957, 3.818], [-4.319, 8.638, 3.818], [-4.319, 12.957, 3.818], [0.0, 2.16, 5.344], [0.0, 6.478, 5.344], [0.0, 10.797, 5.344], [-4.319, 6.478, 5.344], [-4.319, 10.797, 5.344], [-4.319, 15.116, 5.344], [-2.159, 15.191, 6.807], [-6.496, 10.826, 6.87], [2.145, 6.399, 6.891], [2.203, 10.785, 6.871], [-2.157, 6.373, 6.854], [-2.173, 10.769, 6.807], [-2.06, 8.592, 8.311], [2.159, 8.596, 8.395], [-2.07, 4.279, 8.459], [-2.304, 13.028, 8.349], [1.936, 4.261, 8.49], [-6.521, 8.695, 8.643], [-0.014, 12.072, 9.485], [0.02, 9.249, 9.817], [-4.034, 8.916, 9.932], [-4.62, 12.917, 10.059], [4.019, 8.677, 10.241], [-0.104, 4.471, 10.365], [-6.262, 6.413, 10.319], [-3.166, 11.052, 11.326], [-4.353, 15.042, 11.733], [-0.438, 13.289, 11.834], [-0.953, 1.882, 12.006], [-3.505, 6.853, 12.065], [-6.18, 11.793, 12.233], [0.117, 8.222, 12.235], [1.532, 5.788, 12.864], [-2.094, 4.18, 12.929], [-1.037, 10.775, 13.035], [-4.715, 9.33, 13.082], [-4.139, 12.671, 14.014], [1.984, 9.168, 14.13], [0.923, 2.246, 14.236], [-1.636, 7.453, 14.252], [-5.095, 5.836, 14.349], [-0.23, 4.813, 15.188], [0.698, 11.632, 15.255], [-5.453, 15.179, 15.264], [-2.832, 9.916, 15.254], [-6.356, 8.324, 15.295], [-1.861, 12.288, 15.888], [-5.287, 10.618, 15.971], [0.766, 7.104, 15.988], [-2.718, 5.371, 15.967], [-0.129, 0.164, 16.029], [-6.537, 13.052, 17.067], [-0.482, 9.579, 17.057], [-3.095, 14.768, 17.088], [-1.341, 2.683, 17.08], [-3.961, 7.861, 17.098], [-0.877, 6.027, 18.198], [-3.447, 11.212, 18.195], [2.578, 7.738, 18.232], [-4.337, 4.288, 18.174], [-6.912, 9.49, 18.219], [-2.102, 8.504, 19.299], [-4.7, 13.678, 19.301], [1.346, 10.232, 19.296], [-5.567, 6.77, 19.309], [0.483, 3.33, 19.299], [-4.577, 9.13, 19.991], [1.463, 5.671, 20.001], [-1.125, 10.856, 19.985], [-3.716, 16.036, 19.999], [-1.995, 3.95, 19.985], [-5.822, 11.602, 21.09], [0.232, 8.151, 21.092], [-2.36, 13.328, 21.09], [-0.642, 1.244, 21.083], [-3.228, 6.418, 21.084], [-0.147, 4.582, 22.225], [-2.744, 9.749, 22.227], [-5.315, 14.949, 22.235], [0.72, 11.488, 22.218], [-6.201, 8.024, 22.219]]}, "structure_relaxed_in_r2scan": {"lattice_angstrom": [[4.319, 8.638, 0.0], [-8.638, 8.638, 0.0], [2.777, -2.444, 40.789]], "species": ["Ge", "Ge", "Ge", "Ge", "Ge", "Ge", "Ge", "Ge", "Ge", "Ge", "Y", "Y", "Y", "Y", "Y", "Y", "Y", "Y", "Y", "Y", "As", "As", "As", "As", "As", "As", "In", "In", "As", "Y", "In", "In", "In", "In", "As", "As", "As", "As", "As", "As", "In", "In", "In", "In", "In", "In", "As", "As", "As", "As", "As", "As", "In", "In", "In", "In", "In", "In", "As", "As", "As", "As", "As", "As", "In", "In", "In", "In", "In", "In", "As", "As", "As", "As", "As", "As", "In", "In", "In", "In", "In", "In", "As", "As", "As", "As", "As", "As", "In", "In", "In", "In", "In", "In", "As", "As", "As", "As", "As", "As", "In", "In", "In", "In", "In", "In", "As", "As", "As", "As", "As", "As", "In", "In", "In", "In", "In", "In", "Y", "As", "As", "As", "As", "As", "As", "As", "Y", "Y", "Y", "Y", "Y", "Y", "Y", "Y", "Y", "Ge", "Ge", "Ge", "Ge", "Ge", "Ge", "Ge", "Ge", "Ge", "Ge", "Y", "Y", "Y", "Y", "Y", "Y", "Y", "Y", "Y", "Y", "Ge", "Ge", "Ge", "Ge", "Ge", "Ge", "Ge", "Ge", "Ge", "Ge", "Y", "Y", "Y", "Y", "Y", "Y", "Y", "Y", "Y", "Y"], "cartesian_positions_angstrom": [[1.854, 6.073, -17.501], [-7.648, 7.776, -17.498], [-4.188, 9.522, -17.488], [-1.632, 4.33, -17.507], [-0.726, 11.241, -17.486], [-4.062, 4.941, -16.731], [-3.182, 11.85, -16.718], [-0.579, 6.692, -16.708], [-6.697, 10.071, -16.693], [2.874, 8.414, -16.665], [-4.431, 14.322, -15.781], [0.682, 3.919, -15.829], [-5.313, 7.423, -15.739], [-1.817, 9.167, -15.71], [1.611, 10.885, -15.711], [-4.852, 10.766, -14.53], [-2.214, 5.64, -14.522], [-1.337, 12.561, -14.436], [1.228, 7.412, -14.442], [-8.362, 9.029, -14.249], [-6.208, 13.314, -13.887], [-3.589, 8.267, -13.739], [-2.734, 15.08, -13.681], [-0.854, 3.02, -13.629], [-0.078, 9.976, -13.526], [-3.91, 5.086, -12.393], [0.864, 5.665, -11.798], [-2.646, 10.41, -12.208], [2.892, 7.625, -12.012], [-4.427, 13.637, -11.816], [-6.391, 10.544, -11.806], [1.63, 11.283, -11.733], [-5.833, 6.462, -11.246], [-1.912, 6.377, -11.107], [2.235, 9.064, -10.168], [-6.593, 12.669, -9.988], [-2.25, 12.792, -10.013], [-2.15, 8.772, -10.073], [-6.37, 8.641, -9.918], [-2.13, 4.234, -9.605], [0.061, 8.665, -8.582], [-8.635, 8.654, -8.523], [-4.22, 8.674, -8.398], [-4.333, 12.988, -8.375], [-0.112, 12.952, -8.337], [0.049, 4.236, -8.191], [0.024, 2.042, -6.809], [0.024, 6.544, -6.911], [-0.008, 10.744, -6.887], [-4.327, 6.51, -6.865], [-4.323, 10.823, -6.866], [-4.349, 15.167, -6.906], [-6.478, 6.478, -5.344], [-6.478, 10.797, -5.344], [2.16, 6.478, -5.344], [-2.16, 2.16, -5.344], [-2.16, 6.478, -5.344], [-2.16, 10.797, -5.344], [-6.478, 8.638, -3.818], [-6.478, 12.957, -3.818], [2.16, 8.638, -3.818], [-2.16, 4.319, -3.818], [-2.16, 8.638, -3.818], [-2.16, 12.957, -3.818], [0.0, 12.957, -2.29], [-4.319, 8.638, -2.29], [-4.319, 12.957, -2.29], [-4.319, 17.276, -2.29], [0.0, 4.319, -2.29], [0.0, 8.638, -2.29], [-4.319, 6.478, -0.764], [-4.319, 10.797, -0.764], [-4.319, 15.116, -0.764], [0.0, 2.16, -0.764], [0.0, 6.478, -0.764], [0.0, 10.797, -0.764], [-2.16, 2.16, 0.764], [-2.16, 6.478, 0.764], [-2.16, 10.797, 0.764], [-2.16, 15.116, 0.764], [-6.478, 10.797, 0.764], [2.16, 6.478, 0.764], [-2.16, 4.319, 2.29], [-2.16, 8.638, 2.29], [-2.16, 12.957, 2.29], [-6.478, 8.638, 2.29], [-6.478, 12.957, 2.29], [2.16, 8.638, 2.29], [-4.319, 17.276, 3.818], [0.0, 4.319, 3.818], [0.0, 8.638, 3.818], [0.0, 12.957, 3.818], [-4.319, 8.638, 3.818], [-4.319, 12.957, 3.818], [0.0, 2.16, 5.344], [0.0, 6.478, 5.344], [0.0, 10.797, 5.344], [-4.319, 6.478, 5.344], [-4.319, 10.797, 5.344], [-4.319, 15.116, 5.344], [-2.15, 15.2, 6.853], [-6.479, 10.815, 6.912], [2.153, 6.391, 6.898], [2.205, 10.795, 6.898], [-2.163, 6.334, 6.868], [-2.171, 10.788, 6.824], [-2.04, 8.575, 8.25], [2.216, 8.583, 8.375], [-2.064, 4.268, 8.491], [-2.281, 13.025, 8.345], [1.961, 4.275, 8.489], [-6.472, 8.676, 8.678], [-0.024, 12.011, 9.524], [0.045, 9.205, 9.776], [-3.961, 8.916, 9.925], [-4.603, 12.966, 10.084], [4.069, 8.693, 10.256], [-0.054, 4.432, 10.408], [-6.151, 6.338, 10.405], [-3.198, 11.053, 11.247], [-4.29, 15.078, 11.734], [-0.581, 13.037, 11.898], [-1.036, 1.905, 11.978], [-3.569, 7.164, 12.038], [-6.266, 11.842, 12.192], [0.159, 8.173, 12.182], [1.565, 5.814, 12.865], [-2.202, 4.256, 12.856], [-1.123, 10.63, 13.028], [-4.785, 9.417, 13.121], [-4.154, 12.682, 13.97], [1.958, 9.181, 14.137], [0.866, 2.263, 14.223], [-1.678, 7.468, 14.206], [-5.108, 5.835, 14.239], [-0.273, 4.827, 15.152], [0.662, 11.646, 15.23], [-5.45, 15.208, 15.237], [-2.887, 9.926, 15.286], [-6.43, 8.289, 15.233], [-1.877, 12.296, 15.882], [-5.339, 10.642, 15.964], [0.732, 7.113, 15.96], [-2.774, 5.401, 15.943], [-0.164, 0.203, 16.043], [-6.567, 13.073, 17.036], [-0.504, 9.58, 17.044], [-3.12, 14.754, 17.076], [-1.374, 2.69, 17.076], [-4.005, 7.877, 17.064], [-0.903, 6.028, 18.175], [-3.472, 11.21, 18.189], [2.551, 7.736, 18.217], [-4.355, 4.286, 18.168], [-6.938, 9.488, 18.205], [-2.131, 8.5, 19.284], [-4.735, 13.675, 19.29], [1.321, 10.228, 19.286], [-5.59, 6.768, 19.292], [0.465, 3.337, 19.283], [-4.601, 9.138, 19.991], [1.433, 5.678, 20.006], [-1.151, 10.862, 19.987], [-3.745, 16.039, 19.998], [-2.013, 3.961, 19.981], [-5.845, 11.611, 21.086], [0.202, 8.162, 21.084], [-2.388, 13.339, 21.074], [-0.667, 1.251, 21.074], [-3.252, 6.426, 21.078], [-0.165, 4.582, 22.223], [-2.768, 9.753, 22.222], [-5.346, 14.95, 22.23], [0.701, 11.491, 22.211], [-6.225, 8.027, 22.205]]}}, {"contact_face": "(021)", "contact_strains_percent": [0.8, -2.8], "area_angstrom2": 111.9, "formula": "As50Ge32In42Y41", "electron_barrier_eV": -0.79, "hole_barrier_eV": 1.03, "interface_energy_J_per_m2": -0.13, "rough_electron_barriers_at_the_semiconductors_upper_and_lower_faces_from_the_field_in_its_middle_eV": [-0.59, -0.98], "depth_of_the_deepest_atom_whose_bonding_differs_from_the_bulks_angstrom": 4.4, "k_mesh": [4, 2, 1], "largest_force_eV_per_angstrom": 0.099, "relaxation_settled": true, "thickest_mixed_layer_angstrom": 1.9, "contact_atoms": 73, "contact_atoms_over_3.6_angstrom_from_the_semiconductors": 54, "structure_from_the_learned_potential": {"lattice_angstrom": [[8.638, 0.0, 0.0], [0.0, 12.957, 0.0], [-2.166, -6.012, 38.462]], "species": ["Y", "Y", "Y", "Y", "Ge", "Ge", "Ge", "Ge", "Ge", "Ge", "Ge", "Ge", "Y", "Y", "Y", "Y", "Y", "Y", "Y", "Y", "As", "As", "As", "As", "As", "As", "As", "Y", "In", "In", "In", "In", "In", "In", "As", "As", "As", "As", "As", "As", "In", "In", "In", "In", "In", "In", "As", "As", "As", "As", "As", "As", "In", "In", "In", "In", "In", "In", "As", "As", "As", "As", "As", "As", "In", "In", "In", "In", "In", "In", "As", "As", "As", "As", "As", "As", "In", "In", "In", "In", "In", "In", "As", "As", "As", "As", "As", "As", "In", "In", "In", "In", "In", "In", "As", "As", "As", "As", "As", "As", "In", "In", "In", "In", "In", "In", "As", "As", "As", "As", "As", "As", "As", "Y", "Y", "Y", "Y", "Y", "Y", "Y", "Y", "Ge", "Ge", "Ge", "Ge", "Ge", "Ge", "Ge", "Ge", "Y", "Y", "Y", "Y", "Y", "Y", "Y", "Y", "Ge", "Ge", "Ge", "Ge", "Ge", "Ge", "Ge", "Ge", "Y", "Y", "Y", "Y", "Y", "Y", "Y", "Y", "Ge", "Ge", "Ge", "Ge", "Ge", "Ge", "Ge", "Ge", "Y", "Y", "Y", "Y"], "cartesian_positions_angstrom": [[8.632, 2.434, -15.265], [4.333, 2.433, -15.265], [2.164, 8.94, -15.235], [6.481, 8.924, -15.231], [2.161, 4.044, -14.093], [6.48, 4.081, -14.078], [4.32, 10.462, -13.866], [8.64, 10.463, -13.868], [2.165, 6.596, -13.496], [8.617, 0.135, -13.406], [4.346, 0.134, -13.404], [6.484, 6.599, -13.335], [2.162, 1.746, -12.293], [6.48, 1.732, -12.159], [4.358, 4.686, -12.107], [8.603, 4.686, -12.107], [4.269, 8.141, -12.043], [0.055, 8.144, -12.047], [2.162, 11.321, -12.04], [6.482, 11.178, -12.02], [2.161, 6.295, -10.909], [2.163, 3.768, -10.235], [2.158, 9.286, -10.184], [6.48, 8.956, -10.164], [6.481, 3.924, -10.152], [2.164, 0.287, -9.912], [6.484, 0.041, -9.914], [6.474, 6.447, -8.97], [0.126, 8.888, -8.512], [4.192, 8.89, -8.513], [0.092, 4.01, -8.49], [4.229, 4.009, -8.487], [4.317, 12.935, -8.489], [0.009, 12.936, -8.487], [4.318, 2.046, -6.829], [4.304, 6.458, -7.126], [4.315, 10.859, -6.85], [0.003, 2.049, -6.83], [0.017, 6.459, -7.127], [0.006, 10.859, -6.85], [6.478, 10.797, -5.344], [6.478, 2.16, -5.344], [6.478, 6.478, -5.344], [2.16, 10.797, -5.344], [2.16, 2.16, -5.344], [2.16, 6.478, -5.344], [6.478, 0.0, -3.818], [6.478, 4.319, -3.818], [6.478, 8.638, -3.818], [2.16, 0.0, -3.818], [2.16, 4.319, -3.818], [2.16, 8.638, -3.818], [0.0, 8.638, -2.29], [0.0, 0.0, -2.29], [0.0, 4.319, -2.29], [4.319, 8.638, -2.29], [4.319, 0.0, -2.29], [4.319, 4.319, -2.29], [0.0, 10.797, -0.764], [0.0, 2.16, -0.764], [0.0, 6.478, -0.764], [4.319, 10.797, -0.764], [4.319, 2.16, -0.764], [4.319, 6.478, -0.764], [2.16, 6.478, 0.764], [2.16, 10.797, 0.764], [2.16, 2.16, 0.764], [6.478, 6.478, 0.764], [6.478, 10.797, 0.764], [6.478, 2.16, 0.764], [2.16, 8.638, 2.29], [2.16, 0.0, 2.29], [2.16, 4.319, 2.29], [6.478, 8.638, 2.29], [6.478, 0.0, 2.29], [6.478, 4.319, 2.29], [4.319, 4.319, 3.818], [4.319, 8.638, 3.818], [4.319, 0.0, 3.818], [0.0, 4.319, 3.818], [0.0, 8.638, 3.818], [0.0, 0.0, 3.818], [4.319, 6.478, 5.344], [4.319, 10.797, 5.344], [4.319, 2.16, 5.344], [0.0, 6.478, 5.344], [0.0, 10.797, 5.344], [0.0, 2.16, 5.344], [6.478, 2.253, 6.83], [6.478, 6.391, 6.829], [6.478, 10.803, 6.826], [2.159, 2.169, 6.892], [2.158, 6.479, 6.89], [2.159, 10.806, 6.84], [6.479, 8.573, 8.242], [6.479, 0.073, 8.252], [2.16, 8.675, 8.412], [2.16, 12.933, 8.42], [6.478, 4.321, 8.537], [2.158, 4.324, 8.518], [8.569, 8.604, 9.806], [4.388, 8.602, 9.807], [4.389, 0.047, 9.818], [8.568, 0.043, 9.818], [4.306, 4.338, 10.09], [8.648, 4.339, 10.092], [5.255, 10.786, 11.225], [7.695, 10.785, 11.227], [4.324, 6.638, 11.62], [8.637, 6.64, 11.619], [4.312, 2.035, 11.635], [8.642, 2.033, 11.635], [2.159, 10.754, 12.383], [4.266, 12.575, 13.292], [0.052, 12.577, 13.293], [0.028, 9.063, 13.406], [4.294, 9.062, 13.406], [2.161, 6.101, 13.42], [6.48, 6.104, 13.426], [6.479, 2.621, 13.448], [2.16, 2.635, 13.465], [8.636, 4.23, 14.727], [4.322, 4.23, 14.727], [6.476, 10.647, 14.738], [2.159, 10.665, 14.866], [6.48, 0.287, 15.17], [2.162, 0.361, 15.284], [8.64, 6.736, 15.415], [4.319, 6.735, 15.416], [6.479, 8.371, 16.571], [2.16, 8.352, 16.59], [8.618, 1.884, 16.601], [4.341, 1.884, 16.602], [2.16, 4.838, 16.749], [6.479, 4.848, 16.751], [4.371, 11.367, 16.73], [8.585, 11.367, 16.728], [2.156, -0.022, 18.0], [6.478, 0.004, 18.069], [4.317, 6.475, 18.016], [8.637, 6.475, 18.015], [2.161, 2.532, 18.552], [6.48, 2.54, 18.564], [4.322, 9.036, 18.546], [-0.0, 9.037, 18.549], [2.158, 10.623, 19.82], [6.481, 10.623, 19.836], [4.317, 4.149, 19.839], [8.64, 4.148, 19.839], [2.157, 7.13, 19.962], [6.479, 7.128, 19.96], [4.314, 0.65, 19.971], [8.64, 0.655, 19.977], [2.157, 2.268, 21.249], [6.475, 2.272, 21.259], [4.316, 8.71, 21.24], [8.635, 8.719, 21.243], [2.16, 4.81, 21.768], [6.479, 4.81, 21.768], [4.317, 11.28, 21.759], [0.002, 11.303, 21.785], [2.188, 12.904, 23.045], [6.448, 12.905, 23.051], [4.317, 6.386, 23.07], [8.637, 6.396, 23.062]]}, "structure_relaxed_in_r2scan": {"lattice_angstrom": [[8.638, 0.0, 0.0], [0.0, 12.957, 0.0], [-2.164, -5.988, 38.493]], "species": ["Y", "Y", "Y", "Y", "Ge", "Ge", "Ge", "Ge", "Ge", "Ge", "Ge", "Ge", "Y", "Y", "Y", "Y", "Y", "Y", "Y", "Y", "As", "As", "As", "As", "As", "As", "As", "Y", "In", "In", "In", "In", "In", "In", "As", "As", "As", "As", "As", "As", "In", "In", "In", "In", "In", "In", "As", "As", "As", "As", "As", "As", "In", "In", "In", "In", "In", "In", "As", "As", "As", "As", "As", "As", "In", "In", "In", "In", "In", "In", "As", "As", "As", "As", "As", "As", "In", "In", "In", "In", "In", "In", "As", "As", "As", "As", "As", "As", "In", "In", "In", "In", "In", "In", "As", "As", "As", "As", "As", "As", "In", "In", "In", "In", "In", "In", "As", "As", "As", "As", "As", "As", "As", "Y", "Y", "Y", "Y", "Y", "Y", "Y", "Y", "Ge", "Ge", "Ge", "Ge", "Ge", "Ge", "Ge", "Ge", "Y", "Y", "Y", "Y", "Y", "Y", "Y", "Y", "Ge", "Ge", "Ge", "Ge", "Ge", "Ge", "Ge", "Ge", "Y", "Y", "Y", "Y", "Y", "Y", "Y", "Y", "Ge", "Ge", "Ge", "Ge", "Ge", "Ge", "Ge", "Ge", "Y", "Y", "Y", "Y"], "cartesian_positions_angstrom": [[8.623, 2.428, -15.261], [4.341, 2.431, -15.264], [2.163, 8.937, -15.253], [6.482, 8.933, -15.232], [2.165, 4.044, -14.093], [6.481, 4.085, -14.05], [4.319, 10.455, -13.868], [8.646, 10.459, -13.867], [2.161, 6.595, -13.53], [8.62, 0.104, -13.364], [4.343, 0.101, -13.366], [6.483, 6.62, -13.349], [2.166, 1.727, -12.297], [6.478, 1.717, -12.142], [4.353, 4.695, -12.084], [8.61, 4.694, -12.09], [4.267, 8.144, -12.019], [0.056, 8.146, -12.019], [2.163, 11.358, -12.038], [6.482, 11.202, -12.019], [2.159, 6.304, -10.916], [2.16, 3.726, -10.226], [2.161, 9.355, -10.173], [6.483, 9.005, -10.153], [6.484, 3.879, -10.131], [2.161, 0.317, -9.865], [6.481, 0.038, -9.872], [6.476, 6.444, -9.046], [0.119, 8.855, -8.53], [4.203, 8.852, -8.532], [0.09, 4.037, -8.482], [4.232, 4.034, -8.485], [4.318, 12.929, -8.481], [0.005, 12.931, -8.48], [4.318, 2.054, -6.812], [4.341, 6.46, -7.078], [4.313, 10.837, -6.843], [0.001, 2.055, -6.811], [-0.02, 6.462, -7.078], [0.006, 10.839, -6.842], [6.478, 10.797, -5.344], [6.478, 2.16, -5.344], [6.478, 6.478, -5.344], [2.16, 10.797, -5.344], [2.16, 2.16, -5.344], [2.16, 6.478, -5.344], [6.478, 0.0, -3.818], [6.478, 4.319, -3.818], [6.478, 8.638, -3.818], [2.16, 0.0, -3.818], [2.16, 4.319, -3.818], [2.16, 8.638, -3.818], [0.0, 8.638, -2.29], [0.0, 0.0, -2.29], [0.0, 4.319, -2.29], [4.319, 8.638, -2.29], [4.319, 0.0, -2.29], [4.319, 4.319, -2.29], [0.0, 10.797, -0.764], [0.0, 2.16, -0.764], [0.0, 6.478, -0.764], [4.319, 10.797, -0.764], [4.319, 2.16, -0.764], [4.319, 6.478, -0.764], [2.16, 6.478, 0.764], [2.16, 10.797, 0.764], [2.16, 2.16, 0.764], [6.478, 6.478, 0.764], [6.478, 10.797, 0.764], [6.478, 2.16, 0.764], [2.16, 8.638, 2.29], [2.16, 0.0, 2.29], [2.16, 4.319, 2.29], [6.478, 8.638, 2.29], [6.478, 0.0, 2.29], [6.478, 4.319, 2.29], [4.319, 4.319, 3.818], [4.319, 8.638, 3.818], [4.319, 0.0, 3.818], [0.0, 4.319, 3.818], [0.0, 8.638, 3.818], [0.0, 0.0, 3.818], [4.319, 6.478, 5.344], [4.319, 10.797, 5.344], [4.319, 2.16, 5.344], [0.0, 6.478, 5.344], [0.0, 10.797, 5.344], [0.0, 2.16, 5.344], [6.478, 2.256, 6.858], [6.478, 6.377, 6.856], [6.478, 10.801, 6.854], [2.16, 2.169, 6.914], [2.16, 6.473, 6.913], [2.16, 10.806, 6.862], [6.477, 8.57, 8.249], [6.48, 0.069, 8.268], [2.161, 8.676, 8.408], [2.16, 12.932, 8.42], [6.479, 4.316, 8.522], [2.16, 4.321, 8.491], [8.57, 8.603, 9.831], [4.388, 8.602, 9.835], [4.388, 0.042, 9.855], [8.571, 0.042, 9.857], [4.303, 4.326, 10.104], [8.655, 4.326, 10.103], [5.24, 10.774, 11.21], [7.719, 10.772, 11.21], [4.328, 6.618, 11.585], [8.629, 6.619, 11.578], [4.319, 2.05, 11.612], [8.637, 2.052, 11.613], [2.16, 10.769, 12.335], [4.254, 12.561, 13.308], [0.066, 12.563, 13.306], [0.033, 9.07, 13.445], [4.286, 9.07, 13.441], [2.155, 6.113, 13.424], [6.483, 6.091, 13.436], [6.477, 2.607, 13.466], [2.161, 2.619, 13.474], [8.635, 4.21, 14.728], [4.321, 4.204, 14.733], [6.477, 10.669, 14.734], [2.16, 10.663, 14.85], [6.48, 0.278, 15.179], [2.159, 0.351, 15.27], [8.628, 6.736, 15.419], [4.328, 6.731, 15.424], [6.478, 8.362, 16.586], [2.159, 8.348, 16.586], [8.622, 1.872, 16.625], [4.335, 1.876, 16.628], [2.158, 4.835, 16.756], [6.48, 4.838, 16.764], [4.368, 11.369, 16.728], [8.588, 11.366, 16.725], [2.156, -0.04, 18.051], [6.483, -0.012, 18.105], [4.32, 6.47, 18.042], [8.636, 6.462, 18.054], [2.159, 2.542, 18.554], [6.479, 2.548, 18.564], [4.319, 9.027, 18.545], [-0.002, 9.03, 18.543], [2.157, 10.61, 19.827], [6.48, 10.616, 19.853], [4.316, 4.145, 19.864], [8.64, 4.152, 19.868], [2.156, 7.15, 19.976], [6.481, 7.144, 19.981], [4.314, 0.66, 19.975], [8.642, 0.673, 19.999], [2.162, 2.276, 21.27], [6.476, 2.284, 21.279], [4.319, 8.717, 21.283], [8.637, 8.734, 21.291], [2.162, 4.836, 21.764], [6.476, 4.829, 21.769], [4.317, 11.302, 21.753], [-0.0, 11.306, 21.793], [2.203, 12.931, 23.062], [6.434, 12.929, 23.057], [4.318, 6.389, 23.096], [8.639, 6.395, 23.095]]}}, {"contact_face": "(110)", "contact_strains_percent": [5.8, 2.9], "area_angstrom2": 74.6, "formula": "As36Ge18In32Y26", "electron_barrier_eV": -0.5, "hole_barrier_eV": 0.75, "interface_energy_J_per_m2": -0.27, "rough_electron_barriers_at_the_semiconductors_upper_and_lower_faces_from_the_field_in_its_middle_eV": [0.07, -1.06], "k_mesh": [4, 2, 1], "largest_force_eV_per_angstrom": 0.078, "relaxation_settled": true, "thickest_mixed_layer_angstrom": 2.1, "contact_atoms": 44, "contact_atoms_over_3.6_angstrom_from_the_semiconductors": 30, "structure_from_the_learned_potential": {"lattice_angstrom": [[4.319, 4.319, 0.0], [-8.638, 8.638, 0.0], [3.237, -1.152, 40.482]], "species": ["Ge", "Ge", "Ge", "Ge", "Ge", "Ge", "Y", "Y", "Y", "Y", "Y", "Y", "As", "As", "As", "As", "Y", "In", "In", "In", "In", "As", "As", "As", "As", "In", "In", "In", "In", "As", "As", "As", "As", "In", "In", "In", "In", "As", "As", "As", "As", "In", "In", "In", "In", "As", "As", "As", "As", "In", "In", "In", "In", "As", "As", "As", "As", "In", "In", "In", "In", "As", "As", "As", "As", "In", "In", "In", "In", "As", "As", "As", "As", "In", "In", "In", "Y", "In", "As", "As", "As", "As", "Y", "Y", "Y", "Y", "Y", "Y", "Ge", "Ge", "Ge", "Ge", "Ge", "Ge", "Y", "Y", "Y", "Y", "Y", "Y", "Ge", "Ge", "Ge", "Ge", "Ge", "Ge", "Y", "Y", "Y", "Y", "Y", "Y"], "cartesian_positions_angstrom": [[0.426, 6.237, -17.468], [3.413, 3.491, -17.442], [-2.465, 9.063, -17.421], [0.537, 3.647, -16.79], [-5.188, 9.033, -16.718], [-2.255, 6.385, -16.652], [-0.038, 8.613, -15.794], [-1.451, 1.501, -15.764], [-2.954, 11.429, -15.719], [2.174, 2.226, -14.893], [-3.596, 7.985, -14.47], [-0.716, 4.982, -14.46], [1.238, 7.021, -13.821], [-5.535, 5.952, -13.806], [0.057, 2.421, -13.133], [-4.382, 10.5, -13.123], [-4.308, 4.321, -11.962], [-2.109, 6.45, -11.83], [2.149, 2.145, -11.535], [-2.452, 10.854, -11.424], [-1.882, 2.091, -11.43], [-2.162, 8.548, -10.019], [-2.162, 4.38, -9.996], [2.186, 4.27, -9.97], [-6.502, 8.668, -9.963], [-4.34, 8.616, -8.414], [0.026, 4.332, -8.415], [-8.64, 8.636, -8.374], [-0.011, 8.632, -8.362], [-0.004, 2.172, -6.907], [-0.002, 6.466, -6.896], [-4.317, 6.479, -6.896], [-4.312, 10.775, -6.909], [-6.478, 6.478, -5.344], [2.16, 2.16, -5.344], [-2.16, 2.16, -5.344], [-2.16, 6.478, -5.344], [-6.478, 8.638, -3.818], [2.16, 4.319, -3.818], [-2.16, 4.319, -3.818], [-2.16, 8.638, -3.818], [-4.319, 4.319, -2.29], [-4.319, 8.638, -2.29], [4.319, 4.319, -2.29], [0.0, 4.319, -2.29], [-4.319, 6.478, -0.764], [-4.319, 10.797, -0.764], [0.0, 2.16, -0.764], [0.0, 6.478, -0.764], [-2.16, 2.16, 0.764], [-2.16, 6.478, 0.764], [-6.478, 6.478, 0.764], [2.16, 2.16, 0.764], [-2.16, 4.319, 2.29], [-2.16, 8.638, 2.29], [-6.478, 8.638, 2.29], [2.16, 4.319, 2.29], [4.319, 4.319, 3.818], [0.0, 4.319, 3.818], [0.0, 8.638, 3.818], [-4.319, 8.638, 3.818], [0.0, 2.16, 5.344], [0.0, 6.478, 5.344], [-4.319, 6.478, 5.344], [-4.319, 10.797, 5.344], [-6.482, 6.468, 6.92], [2.188, 2.207, 6.872], [2.149, 6.392, 6.778], [-2.168, 6.508, 6.907], [-2.347, 4.2, 8.24], [2.197, 4.371, 8.492], [-6.496, 8.739, 8.479], [-2.029, 8.676, 8.62], [-0.129, 3.752, 9.594], [-0.025, 0.82, 10.022], [-4.282, 8.769, 10.094], [0.329, 7.745, 10.472], [-6.032, 6.486, 10.631], [-1.575, 5.592, 11.043], [-3.827, 11.993, 12.093], [1.883, 6.194, 12.332], [-1.006, 9.032, 12.548], [-5.94, 9.757, 12.908], [-3.127, 6.884, 12.931], [-0.328, 4.084, 13.009], [3.423, 4.826, 14.178], [-2.403, 10.642, 14.281], [0.541, 7.626, 14.38], [1.393, 2.714, 15.076], [-4.449, 8.53, 15.121], [-1.623, 5.583, 15.225], [-7.094, 8.744, 15.916], [-4.289, 5.789, 16.002], [-1.375, 2.866, 16.013], [-2.055, 8.03, 16.992], [-4.88, 10.933, 16.967], [0.854, 5.102, 16.994], [-5.504, 7.45, 18.08], [0.288, 1.662, 18.085], [-2.652, 4.525, 18.108], [-3.251, 9.69, 19.158], [2.528, 3.903, 19.146], [-0.412, 6.777, 19.168], [-3.103, 6.943, 19.844], [-5.94, 9.865, 19.817], [-0.226, 4.06, 19.817], [-0.87, 9.191, 20.954], [-3.694, 12.1, 20.906], [2.016, 6.311, 20.899], [-4.305, 8.62, 22.025], [1.403, 2.848, 21.984], [-1.459, 5.641, 21.99]]}, "structure_relaxed_in_r2scan": {"lattice_angstrom": [[4.319, 4.319, 0.0], [-8.638, 8.638, 0.0], [3.272, -1.121, 40.422]], "species": ["Ge", "Ge", "Ge", "Ge", "Ge", "Ge", "Y", "Y", "Y", "Y", "Y", "Y", "As", "As", "As", "As", "Y", "In", "In", "In", "In", "As", "As", "As", "As", "In", "In", "In", "In", "As", "As", "As", "As", "In", "In", "In", "In", "As", "As", "As", "As", "In", "In", "In", "In", "As", "As", "As", "As", "In", "In", "In", "In", "As", "As", "As", "As", "In", "In", "In", "In", "As", "As", "As", "As", "In", "In", "In", "In", "As", "As", "As", "As", "In", "In", "In", "Y", "In", "As", "As", "As", "As", "Y", "Y", "Y", "Y", "Y", "Y", "Ge", "Ge", "Ge", "Ge", "Ge", "Ge", "Y", "Y", "Y", "Y", "Y", "Y", "Ge", "Ge", "Ge", "Ge", "Ge", "Ge", "Y", "Y", "Y", "Y", "Y", "Y"], "cartesian_positions_angstrom": [[0.449, 6.245, -17.447], [3.385, 3.493, -17.4], [-2.486, 9.075, -17.391], [0.549, 3.658, -16.783], [-5.176, 9.02, -16.696], [-2.254, 6.406, -16.634], [-0.053, 8.611, -15.785], [-1.426, 1.511, -15.731], [-2.986, 11.446, -15.693], [2.157, 2.207, -14.919], [-3.574, 8.005, -14.449], [-0.711, 4.998, -14.449], [1.234, 7.048, -13.839], [-5.519, 5.972, -13.819], [0.052, 2.395, -13.12], [-4.399, 10.53, -13.116], [-4.297, 4.353, -11.959], [-2.039, 6.433, -11.776], [2.139, 2.142, -11.541], [-2.431, 10.851, -11.458], [-1.937, 2.092, -11.454], [-2.155, 8.57, -10.002], [-2.161, 4.352, -9.962], [2.18, 4.272, -9.966], [-6.496, 8.66, -9.962], [-4.327, 8.619, -8.429], [0.02, 4.324, -8.422], [-8.638, 8.632, -8.393], [-0.009, 8.633, -8.37], [0.0, 2.164, -6.892], [-0.004, 6.463, -6.88], [-4.318, 6.486, -6.88], [-4.316, 10.781, -6.896], [-6.478, 6.478, -5.344], [2.16, 2.16, -5.344], [-2.16, 2.16, -5.344], [-2.16, 6.478, -5.344], [-6.478, 8.638, -3.818], [2.16, 4.319, -3.818], [-2.16, 4.319, -3.818], [-2.16, 8.638, -3.818], [-4.319, 4.319, -2.29], [-4.319, 8.638, -2.29], [4.319, 4.319, -2.29], [0.0, 4.319, -2.29], [-4.319, 6.478, -0.764], [-4.319, 10.797, -0.764], [0.0, 2.16, -0.764], [0.0, 6.478, -0.764], [-2.16, 2.16, 0.764], [-2.16, 6.478, 0.764], [-6.478, 6.478, 0.764], [2.16, 2.16, 0.764], [-2.16, 4.319, 2.29], [-2.16, 8.638, 2.29], [-6.478, 8.638, 2.29], [2.16, 4.319, 2.29], [4.319, 4.319, 3.818], [0.0, 4.319, 3.818], [0.0, 8.638, 3.818], [-4.319, 8.638, 3.818], [0.0, 2.16, 5.344], [0.0, 6.478, 5.344], [-4.319, 6.478, 5.344], [-4.319, 10.797, 5.344], [-6.486, 6.448, 6.944], [2.191, 2.205, 6.893], [2.143, 6.388, 6.8], [-2.166, 6.523, 6.926], [-2.344, 4.216, 8.227], [2.209, 4.362, 8.497], [-6.503, 8.711, 8.432], [-2.05, 8.651, 8.618], [-0.13, 3.752, 9.619], [0.011, 0.806, 10.018], [-4.319, 8.882, 10.12], [0.365, 7.8, 10.493], [-5.944, 6.523, 10.658], [-1.534, 5.617, 11.049], [-3.768, 12.021, 12.129], [1.892, 6.21, 12.337], [-1.053, 9.012, 12.576], [-5.942, 9.773, 12.936], [-3.148, 6.835, 12.932], [-0.371, 4.039, 13.029], [3.404, 4.824, 14.204], [-2.397, 10.648, 14.32], [0.512, 7.591, 14.388], [1.376, 2.725, 15.129], [-4.447, 8.502, 15.166], [-1.664, 5.521, 15.252], [-7.068, 8.794, 15.915], [-4.291, 5.761, 16.024], [-1.379, 2.866, 16.02], [-2.035, 8.017, 17.039], [-4.856, 10.96, 16.995], [0.856, 5.123, 17.04], [-5.474, 7.472, 18.09], [0.304, 1.692, 18.097], [-2.648, 4.522, 18.124], [-3.216, 9.726, 19.155], [2.569, 3.951, 19.138], [-0.399, 6.786, 19.18], [-3.108, 6.925, 19.843], [-5.928, 9.871, 19.809], [-0.246, 4.05, 19.828], [-0.864, 9.188, 20.944], [-3.673, 12.126, 20.874], [2.024, 6.329, 20.889], [-4.3, 8.622, 21.981], [1.418, 2.863, 21.931], [-1.469, 5.632, 21.96]]}}, {"contact_face": "(021)", "contact_strains_percent": [6.2, 2.5], "area_angstrom2": 93.3, "formula": "As46Ge24In40Y33", "electron_barrier_eV": -0.62, "hole_barrier_eV": 0.87, "interface_energy_J_per_m2": -0.13, "rough_electron_barriers_at_the_semiconductors_upper_and_lower_faces_from_the_field_in_its_middle_eV": [-0.46, -0.78], "k_mesh": [4, 4, 1], "largest_force_eV_per_angstrom": 0.069, "relaxation_settled": true, "thickest_mixed_layer_angstrom": 3.1, "contact_atoms": 57, "contact_atoms_over_3.6_angstrom_from_the_semiconductors": 37, "structure_from_the_learned_potential": {"lattice_angstrom": [[4.319, 8.638, 0.0], [-8.638, 4.319, 0.0], [0.493, -2.661, 41.284]], "species": ["Y", "Y", "Y", "Ge", "Ge", "Ge", "Ge", "Ge", "Ge", "Y", "Y", "Y", "Y", "As", "Y", "Y", "In", "As", "As", "As", "As", "Y", "In", "Y", "In", "In", "In", "As", "As", "As", "As", "As", "In", "In", "In", "In", "In", "As", "As", "As", "As", "As", "In", "In", "In", "In", "In", "As", "As", "As", "As", "As", "In", "In", "In", "In", "In", "As", "As", "As", "As", "As", "In", "In", "In", "In", "In", "As", "As", "As", "As", "As", "In", "In", "In", "In", "In", "As", "As", "As", "As", "As", "In", "In", "In", "In", "In", "As", "As", "As", "As", "As", "In", "In", "In", "In", "Y", "In", "As", "As", "As", "As", "As", "As", "Y", "Y", "Y", "Y", "Y", "Y", "Ge", "Ge", "Ge", "Ge", "Ge", "Ge", "Y", "Y", "Y", "Y", "Y", "Y", "Ge", "Ge", "Ge", "Ge", "Ge", "Ge", "Y", "Y", "Y", "Y", "Y", "Y", "Ge", "Ge", "Ge", "Ge", "Ge", "Ge", "Y", "Y", "Y"], "cartesian_positions_angstrom": [[2.847, 7.569, -18.212], [-1.398, 6.118, -18.15], [-5.739, 4.719, -18.073], [0.146, 1.36, -17.114], [-4.044, 7.008, -16.949], [0.299, 8.313, -16.939], [-0.685, 10.909, -16.573], [-5.011, 9.404, -16.406], [-0.614, 3.778, -16.337], [-3.689, 11.825, -15.532], [1.09, 6.065, -15.241], [-2.031, 8.468, -15.146], [-2.047, 1.23, -15.11], [-5.596, 4.191, -15.005], [-6.541, 6.832, -15.015], [-2.942, 4.816, -14.766], [-4.471, 9.575, -13.504], [-0.907, 6.47, -13.353], [-3.816, 2.318, -13.2], [0.245, 1.016, -13.169], [-4.396, 6.895, -13.048], [-2.188, 11.684, -12.404], [2.063, 6.222, -11.86], [-0.0, 8.633, -11.802], [-1.719, 2.033, -11.524], [-6.518, 6.429, -11.383], [-2.51, 6.478, -11.199], [-2.198, 8.934, -10.104], [2.181, 8.426, -10.022], [2.052, 4.331, -9.996], [-2.127, 4.196, -9.965], [-6.422, 4.228, -9.903], [-4.375, 8.66, -8.467], [-0.026, 4.335, -8.368], [-0.064, 8.635, -8.38], [-8.591, 4.301, -8.383], [-4.281, 4.284, -8.37], [0.005, 10.775, -6.874], [-4.296, 6.496, -6.935], [-4.322, 10.774, -6.902], [-0.013, 2.152, -6.9], [-0.007, 6.485, -6.883], [2.16, 6.478, -5.344], [-2.16, 2.16, -5.344], [-2.16, 6.478, -5.344], [-2.16, 10.797, -5.344], [-6.478, 6.478, -5.344], [2.16, 8.638, -3.818], [-2.16, 4.319, -3.818], [-2.16, 8.638, -3.818], [-6.478, 4.319, -3.818], [2.16, 4.319, -3.818], [-4.319, 8.638, -2.29], [0.0, 0.0, -2.29], [0.0, 4.319, -2.29], [0.0, 8.638, -2.29], [-4.319, 4.319, -2.29], [-4.319, 10.797, -0.764], [0.0, 2.16, -0.764], [0.0, 6.478, -0.764], [-4.319, 2.16, -0.764], [-4.319, 6.478, -0.764], [-2.16, 6.478, 0.764], [-2.16, 10.797, 0.764], [-6.478, 6.478, 0.764], [2.16, 6.478, 0.764], [-2.16, 2.16, 0.764], [-2.16, 8.638, 2.29], [-6.478, 4.319, 2.29], [2.16, 4.319, 2.29], [2.16, 8.638, 2.29], [-2.16, 4.319, 2.29], [0.0, 4.319, 3.818], [0.0, 8.638, 3.818], [-4.319, 4.319, 3.818], [-4.319, 8.638, 3.818], [4.319, 8.638, 3.818], [0.0, 6.478, 5.344], [-4.319, 2.16, 5.344], [-4.319, 6.478, 5.344], [-4.319, 10.797, 5.344], [0.0, 2.16, 5.344], [-6.442, 6.421, 6.812], [2.152, 6.501, 6.827], [-2.207, 2.203, 6.894], [-2.169, 6.406, 6.898], [-2.15, 10.888, 6.855], [-6.321, 8.612, 8.295], [-2.03, 8.657, 8.321], [2.042, 8.638, 8.402], [-6.424, 4.379, 8.449], [-2.31, 4.298, 8.569], [0.11, 3.924, 9.596], [-4.174, 9.072, 9.741], [-0.111, 0.276, 9.79], [-0.02, 8.261, 10.011], [-5.535, 3.634, 11.022], [-2.447, 4.879, 11.377], [0.1, 5.883, 11.342], [-3.908, 11.203, 11.399], [-0.664, 2.228, 11.705], [-6.105, 6.399, 11.734], [-3.793, 7.402, 11.716], [-0.468, 9.746, 12.163], [1.219, 3.937, 13.432], [-8.394, 4.502, 13.492], [-3.05, 9.629, 13.599], [-2.823, 2.517, 13.623], [0.135, 7.439, 13.627], [-4.203, 5.824, 13.859], [-5.704, 3.342, 14.809], [2.905, 6.122, 14.895], [-1.361, 4.758, 14.98], [2.149, 8.756, 15.405], [-2.202, 7.33, 15.515], [-6.578, 5.823, 15.571], [-4.926, 8.161, 16.688], [-0.59, 2.403, 16.689], [-0.572, 9.627, 16.689], [-3.776, 11.876, 16.821], [-3.756, 4.694, 16.948], [0.574, 6.149, 16.872], [-2.118, 7.038, 18.129], [2.196, 8.455, 18.094], [-6.467, 5.558, 18.134], [-2.969, 9.566, 18.572], [-2.969, 2.359, 18.595], [1.336, 3.798, 18.59], [-1.333, 4.661, 19.825], [2.968, 6.086, 19.801], [-5.654, 3.2, 19.817], [-0.216, 1.225, 19.98], [-4.516, 6.982, 19.999], [-0.183, 8.423, 20.003], [-2.875, 9.285, 21.233], [-2.876, 2.084, 21.241], [1.439, 3.491, 21.209], [-3.75, 11.836, 21.633], [-3.726, 4.618, 21.711], [0.592, 6.071, 21.716], [-2.133, 6.908, 22.885], [2.231, 8.386, 22.916], [-6.438, 5.45, 22.919]]}, "structure_relaxed_in_r2scan": {"lattice_angstrom": [[4.319, 8.638, 0.0], [-8.638, 4.319, 0.0], [0.478, -2.608, 41.215]], "species": ["Y", "Y", "Y", "Ge", "Ge", "Ge", "Ge", "Ge", "Ge", "Y", "Y", "Y", "Y", "As", "Y", "Y", "In", "As", "As", "As", "As", "Y", "In", "Y", "In", "In", "In", "As", "As", "As", "As", "As", "In", "In", "In", "In", "In", "As", "As", "As", "As", "As", "In", "In", "In", "In", "In", "As", "As", "As", "As", "As", "In", "In", "In", "In", "In", "As", "As", "As", "As", "As", "In", "In", "In", "In", "In", "As", "As", "As", "As", "As", "In", "In", "In", "In", "In", "As", "As", "As", "As", "As", "In", "In", "In", "In", "In", "As", "As", "As", "As", "As", "In", "In", "In", "In", "Y", "In", "As", "As", "As", "As", "As", "As", "Y", "Y", "Y", "Y", "Y", "Y", "Ge", "Ge", "Ge", "Ge", "Ge", "Ge", "Y", "Y", "Y", "Y", "Y", "Y", "Ge", "Ge", "Ge", "Ge", "Ge", "Ge", "Y", "Y", "Y", "Y", "Y", "Y", "Ge", "Ge", "Ge", "Ge", "Ge", "Ge", "Y", "Y", "Y"], "cartesian_positions_angstrom": [[2.845, 7.525, -18.157], [-1.392, 6.091, -18.142], [-5.782, 4.702, -18.012], [0.111, 1.31, -17.059], [-4.054, 6.985, -16.926], [0.306, 8.28, -16.911], [-0.714, 10.918, -16.509], [-5.017, 9.362, -16.336], [-0.622, 3.772, -16.345], [-3.795, 11.811, -15.376], [1.08, 6.063, -15.189], [-2.035, 8.448, -15.182], [-2.072, 1.236, -15.065], [-5.694, 4.175, -14.954], [-6.62, 6.822, -14.951], [-3.011, 4.764, -14.856], [-4.332, 9.438, -13.372], [-1.068, 6.372, -13.467], [-3.816, 2.285, -13.115], [0.195, 1.022, -13.068], [-4.465, 6.79, -12.988], [-2.17, 11.591, -12.301], [2.209, 6.34, -11.99], [0.038, 8.46, -11.899], [-1.755, 2.016, -11.431], [-6.567, 6.463, -11.345], [-2.507, 6.463, -11.233], [-2.154, 8.946, -10.14], [2.199, 8.437, -9.953], [2.082, 4.429, -10.035], [-2.116, 4.223, -9.911], [-6.44, 4.278, -9.854], [-4.346, 8.667, -8.519], [0.033, 4.383, -8.38], [-0.035, 8.664, -8.422], [-8.609, 4.333, -8.356], [-4.281, 4.298, -8.362], [0.002, 10.782, -6.859], [-4.297, 6.517, -6.917], [-4.318, 10.776, -6.89], [-0.004, 2.198, -6.872], [-0.011, 6.526, -6.865], [2.16, 6.478, -5.344], [-2.16, 2.16, -5.344], [-2.16, 6.478, -5.344], [-2.16, 10.797, -5.344], [-6.478, 6.478, -5.344], [2.16, 8.638, -3.818], [-2.16, 4.319, -3.818], [-2.16, 8.638, -3.818], [-6.478, 4.319, -3.818], [2.16, 4.319, -3.818], [-4.319, 8.638, -2.29], [0.0, 0.0, -2.29], [0.0, 4.319, -2.29], [0.0, 8.638, -2.29], [-4.319, 4.319, -2.29], [-4.319, 10.797, -0.764], [0.0, 2.16, -0.764], [0.0, 6.478, -0.764], [-4.319, 2.16, -0.764], [-4.319, 6.478, -0.764], [-2.16, 6.478, 0.764], [-2.16, 10.797, 0.764], [-6.478, 6.478, 0.764], [2.16, 6.478, 0.764], [-2.16, 2.16, 0.764], [-2.16, 8.638, 2.29], [-6.478, 4.319, 2.29], [2.16, 4.319, 2.29], [2.16, 8.638, 2.29], [-2.16, 4.319, 2.29], [0.0, 4.319, 3.818], [0.0, 8.638, 3.818], [-4.319, 4.319, 3.818], [-4.319, 8.638, 3.818], [4.319, 8.638, 3.818], [0.0, 6.478, 5.344], [-4.319, 2.16, 5.344], [-4.319, 6.478, 5.344], [-4.319, 10.797, 5.344], [0.0, 2.16, 5.344], [-6.437, 6.422, 6.829], [2.15, 6.495, 6.856], [-2.198, 2.212, 6.909], [-2.171, 6.341, 6.932], [-2.153, 10.885, 6.877], [-6.341, 8.604, 8.306], [-2.045, 8.63, 8.299], [2.047, 8.645, 8.406], [-6.434, 4.379, 8.446], [-2.379, 4.254, 8.603], [0.068, 3.909, 9.612], [-4.172, 9.043, 9.761], [-0.101, 0.294, 9.826], [-0.036, 8.3, 10.025], [-5.443, 3.614, 11.019], [-2.264, 4.962, 11.625], [0.255, 5.917, 11.282], [-3.832, 11.203, 11.347], [-0.679, 2.222, 11.746], [-6.136, 6.365, 11.716], [-3.83, 7.398, 11.746], [-0.473, 9.723, 12.197], [1.231, 3.908, 13.445], [-8.397, 4.445, 13.49], [-3.073, 9.619, 13.621], [-2.845, 2.495, 13.686], [0.145, 7.371, 13.65], [-4.224, 5.812, 13.885], [-5.732, 3.339, 14.823], [2.879, 6.16, 14.862], [-1.394, 4.793, 14.958], [2.135, 8.765, 15.414], [-2.23, 7.352, 15.529], [-6.615, 5.864, 15.559], [-4.959, 8.179, 16.691], [-0.602, 2.412, 16.684], [-0.594, 9.655, 16.694], [-3.806, 11.877, 16.85], [-3.774, 4.697, 16.971], [0.567, 6.162, 16.896], [-2.138, 7.047, 18.138], [2.182, 8.465, 18.107], [-6.49, 5.584, 18.122], [-2.986, 9.557, 18.569], [-2.983, 2.349, 18.596], [1.326, 3.784, 18.58], [-1.346, 4.678, 19.808], [2.947, 6.095, 19.784], [-5.672, 3.205, 19.802], [-0.229, 1.231, 19.958], [-4.532, 6.984, 19.97], [-0.197, 8.432, 19.974], [-2.907, 9.325, 21.196], [-2.909, 2.128, 21.228], [1.427, 3.481, 21.182], [-3.768, 11.838, 21.6], [-3.741, 4.63, 21.681], [0.58, 6.099, 21.695], [-2.149, 6.955, 22.854], [2.188, 8.432, 22.895], [-6.452, 5.478, 22.872]]}}], "notes_on_the_results": {"notes": ["in cells 1, 2, 3 and 4 the two interfaces together are rich in the semiconductor's anions, as the search could choose among a face's endings and add atoms; a real contact with fewer to draw on could have another barrier", "at electron barriers under 0.11 eV the Fermi level is inside r²SCAN's own conduction band, whose electrons may hold the barrier up", "in all of its cells the two crystals have mixed, so the interface isn't abrupt: the barrier there is that of the mixed layer found, and not of the contact's own crystal and face, and the interface energy includes the heat of that reaction, as far as this thin cell and short search let it go", "the search could add or remove atoms at the chemical potentials given, as if from a reservoir, and the interface energy includes what that gained; had the two crystals been their only source, with pure elements left over, the same cells would give 0.79 J/m², or less if those elements reacted in turn"]}, "run_times": ["structure search with the learned potential PET-MAD, 5 runs (112 to 175 atoms): 624 to 1,008 s each on 16 vCPUs (AMD EPYC).", "r²SCAN relaxation in our DFT code, 2 runs (165 to 175 atoms): 146 to 344 s each on 60 vCPUs (AMD EPYC, Intel Xeon).", "r²SCAN single point in our DFT code (175 atoms): 686 s on 60 vCPUs (Intel Xeon).", "r²SCAN single point in our DFT code, 2 runs (143 to 165 atoms): 126 to 282 s each on 60 vCPUs (AMD EPYC, Intel Xeon).", "r²SCAN relaxation in our DFT code, 2 runs (112 to 143 atoms): 125 to 321 s each on 16 vCPUs (AMD EPYC).", "r²SCAN single point in our DFT code (112 atoms): 141 s on 16 vCPUs (AMD EPYC)."]}